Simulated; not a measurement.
{"conductor": "W (bcc)", "boundary": "Σ11 (113)[1-10] symmetric tilt boundary", "disorientation_deg": 50.5, "guest": "B", "series": ["The resistance that guests add to the Σ11 (113)[1-10] symmetric tilt boundary of W (bcc)", "The resistance that B adds to conductors' grain boundaries"], "method": "Landauer transmission at zero bias between two semi-infinite perfect crystals, from plane-wave PAW DFT in our DFT code, in r²SCAN, PBEsol, LAK (the meta-GGA of Lebeda, Aschebrock and Kümmel) and PBEsol+SOC (with spin–orbit coupling), all on one structure. The junction's potential comes from a slab of 103 atoms, with about 15 Å or more of each crystal, k-points that span 38 Å or more, a Gaussian smearing of 0.1 eV and no search for lower electronic states. Each crystal's potential comes from a bulk run of its own. The plane waves fade out smoothly around 330 eV in r²SCAN, 330 eV in PBEsol, 570 eV in LAK and 330 eV in PBEsol+SOC. The conductance per area, G, is averaged over the electrons' energies at 300 K, with the atoms at rest, and is summed over 1,196 inequivalent k-points in r²SCAN, which the program refined. With G₁ and G₂ the perfect crystals' ballistic conductances, the specific resistance is 1/G − (1/G₁ + 1/G₂)/2, a formula that takes the arriving electrons' directions to be randomised. 1 fΩ m² is 10⁻¹⁵ Ω m². Those sizes and methods are of the cell with 3.0 guests per nm². The clean boundary has the same cutoffs, in its own repeat.", "structure_found_by": "The clean boundary is flat, ordered and at 0 K. 2,566 trials on interatomic potentials, ranked by the learned potential PET-MAD, proposed its forms. r²SCAN relaxed the best in a periodic bicrystal, whose boundaries are about 14 Å apart, and this is the lowest that ended soundly, or the simplest that ties with it. It was then set between two perfect crystals at r²SCAN's lattice, which were held at the offset of that bicrystal's grains, and r²SCAN relaxed the 19 Å between them again, in a slab with about 7 Å or more of each. At 1.0 guests per nm², a learned potential proposed the guest's sites, r²SCAN relaxed 4 of them, and the lowest sound one was taken. Each denser cell starts from that site in a smaller repeat, with no new search, so it needn't be the lowest form at its coverage, and whether it would form wasn't calculated. Every cell was relaxed as a bicrystal with guests at one of its two boundaries, whose grains could part and slide, and then between perfect crystals as the clean one was. The guests are an ordered array, and not a random one. The dilute guest had no moment over 0.1 μB, so no cell has spin.", "tests": "On 15 ordered grain boundaries in 11 conductors, 25 Å of each crystal in the slab changed the resistance by at most 0.5%. Relaxing a region about 10 Å thicker around each of those boundaries changed its resistance by at most 2%. As a second code, SIESTA with TBtrans repeated 200 of our smaller ordered boundaries in PBEsol, on the same structures and by the same formula. Of those, 95 had a guest, and 183 were drawn at random. It gave no result on 2 more. Our DFT code's whole resistance differed from SIESTA's by a median 1.3%, and by at most 20%. In seven null tests, in which the guest was the host's own atom in a shaken supercell, the resistance came within 1.5% of the clean boundary's, and our margin for a real change is twice that. Without the refined run, what the guests add in the main method moved by a median 0.2% of the clean boundary's resistance, and by at most 3%, in 51 cells of 19 cases. A null test at copper's coherent twin was then 3.6% off, so without that run the margin is 7% at a boundary that reflects under a tenth.", "lab_check": "We found no usable measurement of what a known amount of an impurity adds to a boundary's resistance. On elemental metals' clean boundaries this method missed its lab check, as in earlier studies, since real polycrystals resisted up to several times as much.", "the_dilute_site": {"about": "In r²SCAN, PBEsol and RPBE, on r²SCAN's structures, scaled to each method's lattice, at a fixed length and at 0 K. A negative energy favours the boundary over the guest's lowest site in the bulk. In 20 tests, twice the area moved such an energy by about 0.04 eV on average (3 to 6% of the mean size), and by 0.2 eV at most. The lab check above isn't of these energies.", "sort": "an added atom", "distance_from_the_boundary's_plane_A": 0.07, "segregation_energy_eV": {"r²SCAN": -4.48, "PBEsol": -4.43, "RPBE": -4.12}}, "by_coverage": [{"guests_per_nm2": 1.0, "guests'_spacing_along_their_rows_and_between_those_A": [10.0, 10.0], "doubts": ["Some of these results are doubtful; see the notes after them."], "results": {"r²SCAN": {"specific_resistance_fOhm_m2": 1.33, "conductance_per_fOhm_m2": 0.4005, "perfect_crystal's_ballistic_conductance_per_fOhm_m2": 0.859, "percent_of_channels_reflected": 53.4, "program's_estimate_of_the_k_sum's_error_in_the_conductance_percent": 0.9}, "PBEsol": {"specific_resistance_fOhm_m2": 1.23, "conductance_per_fOhm_m2": 0.4371, "perfect_crystal's_ballistic_conductance_per_fOhm_m2": 0.943, "percent_of_channels_reflected": 53.7, "program's_estimate_of_the_k_sum's_error_in_the_conductance_percent": 0.8}, "LAK": {"specific_resistance_fOhm_m2": 1.5, "conductance_per_fOhm_m2": 0.354, "perfect_crystal's_ballistic_conductance_per_fOhm_m2": 0.753, "percent_of_channels_reflected": 53.0, "program's_estimate_of_the_k_sum's_error_in_the_conductance_percent": 0.8}, "PBEsol+SOC": {"specific_resistance_fOhm_m2": 1.52, "conductance_per_fOhm_m2": 0.3606, "perfect_crystal's_ballistic_conductance_per_fOhm_m2": 0.8, "percent_of_channels_reflected": 54.9, "program's_estimate_of_the_k_sum's_error_in_the_conductance_percent": 0.9}}, "clean_boundary's_specific_resistance_fOhm_m2": {"r²SCAN": 1.34, "PBEsol": 1.24, "LAK": 1.48, "PBEsol+SOC": 1.53}, "added_resistance_fOhm_m2": {"r²SCAN": -0.01, "PBEsol": -0.01, "LAK": 0.02, "PBEsol+SOC": -0.01}, "added_as_percent_of_the_clean": {"r²SCAN": -1, "PBEsol": -1, "LAK": 1, "PBEsol+SOC": 0}, "agreement": "The change is within our margin of 3% in every method.", "in_r²SCAN": {"guest's_neighbours_within_1.25_times_its_shortest_bonds_A": {"W": [2.23, 2.23, 2.25, 2.3, 2.31, 2.34, 2.34]}, "widening_over_the_clean_boundary_A": 0.02, "grains'_slide_from_the_start_A": 0.02, "largest_change_in_a_distance_under_3.5_A_from_the_start_A": 0.01, "guest's_Bader_charge_e": -1.26}, "notes_on_the_results": {"doubts": ["In r²SCAN and PBEsol and LAK and PBEsol+SOC this cell or the clean one lacks the second, refined self-consistent run, so their difference is less sure."]}}, {"guests_per_nm2": 3.0, "guests'_spacing_along_their_rows_and_between_those_A": [4.5, 7.4], "doubts": ["Some of these results are doubtful; see the notes after them."], "results": {"r²SCAN": {"specific_resistance_fOhm_m2": 1.46, "conductance_per_fOhm_m2": 0.3814, "perfect_crystal's_ballistic_conductance_per_fOhm_m2": 0.857, "percent_of_channels_reflected": 55.5, "program's_estimate_of_the_k_sum's_error_in_the_conductance_percent": 0.7}, "PBEsol": {"specific_resistance_fOhm_m2": 1.3, "conductance_per_fOhm_m2": 0.4238, "perfect_crystal's_ballistic_conductance_per_fOhm_m2": 0.94, "percent_of_channels_reflected": 54.9, "program's_estimate_of_the_k_sum's_error_in_the_conductance_percent": 0.8}, "LAK": {"specific_resistance_fOhm_m2": 1.67, "conductance_per_fOhm_m2": 0.3331, "perfect_crystal's_ballistic_conductance_per_fOhm_m2": 0.753, "percent_of_channels_reflected": 55.8, "program's_estimate_of_the_k_sum's_error_in_the_conductance_percent": 0.6}, "PBEsol+SOC": {"specific_resistance_fOhm_m2": 1.53, "conductance_per_fOhm_m2": 0.3599, "perfect_crystal's_ballistic_conductance_per_fOhm_m2": 0.8, "percent_of_channels_reflected": 55.0, "program's_estimate_of_the_k_sum's_error_in_the_conductance_percent": 0.9}}, "clean_boundary's_specific_resistance_fOhm_m2": {"r²SCAN": 1.34, "PBEsol": 1.24, "LAK": 1.48, "PBEsol+SOC": 1.53}, "added_resistance_fOhm_m2": {"r²SCAN": 0.11, "PBEsol": 0.05, "LAK": 0.2, "PBEsol+SOC": 0.0}, "added_as_percent_of_the_clean": {"r²SCAN": 8, "PBEsol": 4, "LAK": 13, "PBEsol+SOC": 0}, "agreement": "The change is within our margin of 3% in some of the methods.", "in_r²SCAN": {"guest's_neighbours_within_1.25_times_its_shortest_bonds_A": {"W": [2.24, 2.24, 2.24, 2.3, 2.3, 2.36, 2.36]}, "widening_over_the_clean_boundary_A": 0.04, "grains'_slide_from_the_start_A": 0.05, "largest_change_in_a_distance_under_3.5_A_from_the_start_A": 0.24, "guest's_Bader_charge_e": -1.28}, "notes_on_the_results": {"doubts": ["The methods differ by more than twofold on what the guest adds, so its size is unsettled.", "In r²SCAN and PBEsol and LAK and PBEsol+SOC this cell or the clean one lacks the second, refined self-consistent run, so their difference is less sure."]}}], "the_boundary": {"about": "In r²SCAN, for the clean boundary in the periodic bicrystal. A bond joins atoms within 3.83 Å. An atom is disturbed if its neighbours lie, as a root mean square, over a tenth of the shortest bond from their places in either grain.", "lattice_constants_A": [3.169, 3.169, 3.169], "energy_J_m2": 2.599, "excess_volume_A3_per_A2": 0.32, "repeat's_area_A2": 33.3, "the_boundary's_plane_is": "no mirror or glide plane", "disturbed_atoms_per_nm2": 27.0, "net_bonds_missing_per_nm2": 12.0, "shortest_distances_A": {"bicrystal": {"W–W": 2.53}, "bulk": {"W–W": 2.74}}}, "structure_at_3.0_guests_per_nm2": {"guest's_place_among_the_atoms_between_counted_from_0": 20, "repeat_in_the_plane_A": [[4.4816, 0.0, 0.0], [-2.2408, 7.4319, 0.0]], "lower_crystal": {"fills_the_heights_below_A": 4.146, "vectors_A": [[-4.4816, 0.0, 0.0], [-2.2408, -7.4319, 0.0], [0.0, -2.7025, 0.4777]], "atoms_A": [["W", 1.121, 3.746, 6.774]]}, "atoms_between_A": [["W", 1.121, 2.395, 4.381], ["W", -1.12, 7.122, 4.858], ["W", -1.12, 4.419, 5.34], ["W", 3.362, 1.72, 5.811], ["W", 1.121, 6.446, 6.291], ["W", 1.121, 3.747, 6.776], ["W", 1.121, 1.045, 7.251], ["W", -1.12, 5.765, 7.731], ["W", 3.362, 3.084, 8.212], ["W", 3.362, 0.375, 8.666], ["W", 1.121, 5.086, 9.177], ["W", 1.121, 2.426, 9.627], ["W", -1.12, 7.11, 10.08], ["W", -1.12, 4.431, 10.687], ["W", 3.362, 1.767, 11.03], ["W", 1.121, 6.4, 11.46], ["W", 1.121, 3.777, 12.152], ["W", 1.121, 1.019, 12.324], ["W", -1.12, 5.623, 13.65], ["W", 3.362, 2.937, 13.645], ["B", 1.121, 5.521, 13.646], ["W", 3.362, 0.325, 13.646], ["W", 1.121, 1.014, 14.967], ["W", 1.121, 3.775, 15.139], ["W", 1.121, 6.398, 15.832], ["W", 3.362, 1.766, 16.262], ["W", -1.12, 4.431, 16.6], ["W", -1.12, 7.11, 17.213], ["W", 1.121, 2.425, 17.665], ["W", 1.121, 5.084, 18.117], ["W", 3.362, 0.373, 18.625], ["W", 3.362, 3.083, 19.081], ["W", -1.12, 5.762, 19.557], ["W", 1.121, 1.045, 20.04], ["W", 1.121, 3.745, 20.519], ["W", 1.121, 6.446, 21.0], ["W", 3.362, 1.719, 21.478], ["W", -1.12, 4.417, 21.955], ["W", -1.12, 7.117, 22.428], ["W", 1.121, 2.392, 22.914], ["W", 1.121, 5.095, 23.39]], "upper_crystal": {"fills_the_heights_above_A": 23.623, "vectors_A": [[4.4816, 0.0, 0.0], [2.2408, 7.4319, 0.0], [0.0, 2.7025, 0.4777]], "atoms_A": [["W", 1.121, 3.744, 20.518]]}}, "run_times": ["r²SCAN relaxation between two leads, in our DFT code (70 atoms): 10 s on one H200.", "r²SCAN relaxation of a bicrystal and its third vector, in our DFT code, 2 runs (168 to 169 atoms): 163 to 351 s each on 32 vCPUs (AMD EPYC 9755).", "r²SCAN relaxation between two leads, in our DFT code (211 atoms): 34 s on one H100.", "r²SCAN transmission in our DFT code, 3 runs (102 to 307 atoms): 91 to 837 s each on one H100.", "PBEsol transmission in our DFT code, 3 runs (102 to 307 atoms): 85 to 690 s each on one H100.", "LAK transmission in our DFT code, 3 runs (102 to 307 atoms): 118 to 765 s each on one H100.", "PBEsol+SOC transmission in our DFT code, 3 runs (102 to 307 atoms): 444 to 7,166 s each on one H100.", "r²SCAN relaxation of a bicrystal and its third vector, in our DFT code, 2 runs (56 to 57 atoms): 85 to 102 s each on 16 vCPUs (AMD EPYC).", "r²SCAN relaxation between two leads, in our DFT code (71 atoms): 179 s on 32 vCPUs (AMD EPYC 9755)."]}